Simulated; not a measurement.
{"formula": "Ca2CuO2F2", "space_group": "I4/mmm", "property": "magnetic ground state among collinear orders", "method": {"name": "r²SCAN", "program": "dft", "known_error": "On insulators without a U in our tests, it told rightly whether a magnet has a net moment or is an antiferromagnet in 124 of 135, missed measured ordered moments by 0.4 μB on average, and gave an order to 9 of 22 that really have none. Its competing phases and elements may have used one too. Put on one zero, their energies agreed within 0.13 meV per atom in nine of ten, but about one magnetic run in fifty ended in another state."}, "notes": ["The moments are spins alone, and a site's is that within a sphere whose radius is about 0.4 of its atom's shortest bond."], "caution": "Some of these results are doubtful; see the notes after them.", "structure": {"cell": {"a": 3.839, "c": 11.778}, "sites": [["Ca", "4e", 0, 0, 0.365], ["Cu", "2a", 0, 0, 0], ["O", "4c", 0, 0.5, 0], ["F", "4d", 0, 0.5, 0.25]], "relaxed_in": "r²SCAN", "starting_structure": "a calculated one, made by putting other elements into a structure from the Materials Project or the Crystallography Open Database and relaxing it with the learned potential PET-OMat"}, "values": {"magnetic_order": "antiferromagnetic", "kind_of_order_is_decided_in_this_method": true, "net_moment_μB_per_formula_unit": 0.0, "site_moments_μB": {"Cu": [0.48, -0.48]}, "list_of_orders": [{"order": "the ground state's order (spins opposed in all of the Cu–Cu pairs at 3.84 Å)", "energy_meV_per_magnetic_atom": -35}, {"order": "parallel spins (0.1 μB on Cu)", "energy_meV_per_magnetic_atom": 0}]}, "ground_state": {"method": "r²SCAN", "program": "dft", "energy_above_hull_meV_per_atom": 13}, "notes_on_the_results": {"notes": ["By their coarse meshes of k-points, the list's energies can be several meV off.", "Spins are opposed in all of the Cu–Cu pairs at 3.84 Å and in none at 5.43 Å. The spins form alternating (110) layers, 2.7 Å apart. The pairs that O bridges at over 140° are Cu–O–Cu at 3.84 Å (180°), all opposed.", "This is the lowest state found from seven collinear starts. The list's distances and energies, per Cu, are from rougher runs with fewer k-points, on the structure relaxed from parallel spins. With the two compared states relaxed and with the full k-points, this state lies 42 meV per Cu below the state without moments.", "Without a U, the gap in r²SCAN of a compound with moments on an open d shell can be several times too narrow."]}}